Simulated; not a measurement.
{"formula": "Nb9O21(PO4)", "space_group": "I-4", "property": "surface energy and band edges", "of": {"face": "(1 2 1)", "terminations": ["half a plane of O, with 2 O (out of 3 O) at 0.87 Å, 2 O at 1.39 Å, Nb3O4 at 1.95 Å, half a plane of O at 2.16 Å and Nb3O at 2.27 Å beneath it as cut", "half a plane of O, with O at 0.85 Å, O (out of 3 O) at 1.22 Å, O at 1.56 Å, Nb3O2 at 1.69 Å, O at 1.86 Å, half a plane of O at 2.04 Å and O at 2.34 Å beneath it as cut"]}, "method": {"name": "r²SCAN on a slab", "program": "dft"}, "notes": ["The cut isn't flat, but goes round some atoms.", "The cut breaks 10.0 Nb–O (1.91 to 2.27 Å) bonds per nm², for the two new faces together.", "The slab's two sides differ, so its energy and stress are their means, and any pair of numbers is in the order of the terminations.", "The slab is bare and stoichiometric. A learned potential (PET-OMat) chose its cut.", "The remaining notes are on the crystal's structure and ground state.", "The gap in r²SCAN is typically 20 to 30% too narrow, by our tests."], "caution": "Some of these results are doubtful; see the notes after them.", "structure": {"cell": {"a": 15.671, "c": 3.823}, "sites": [["Nb", "2a", 0, 0, 0], ["Nb", "8g", 0.1093, 0.2181, -0.0068], ["Nb", "8g", 0.1131, 0.6709, -0.0036], ["P", "2c", 0, 0.5, 0.25], ["O", "2b", 0, 0, 0.5], ["O", "8g", 0.0106, 0.7198, -0.0097], ["O", "8g", 0.0508, 0.4352, 0.469], ["O", "8g", 0.053, 0.116, -0.0023], ["O", "8g", 0.1128, 0.252, 0.4912], ["O", "8g", 0.1554, 0.3553, -0.0095], ["O", "8g", 0.1753, 0.7799, 0.0175]], "relaxed_in": "r²SCAN", "starting_structure": "a measured one from the Crystallography Open Database", "slab": {"atoms": 210, "thickness_A": 20.1, "surface_cell": {"a": 11.24, "b": 12.48, "gamma": 85.5}}}, "values": {"mean_surface_energy_J_per_m2": null, "ionisation_energy_eV": null, "electron_affinity_eV": null}, "ground_state": {"method": "r²SCAN", "program": "dft", "energy_above_hull_meV_per_atom": 0, "magnetic_order": "none"}, "notes_on_the_results": {"notes": ["As cut, the slab has an electric field inside, from a polar cut or from charge that passes between its sides, and it wasn't relaxed. Another termination of this face needn't have one. Such a field tilts a slab's levels, and makes its energy depend on its thickness. So its figures are unreliable, and none is given as a value."], "on_the_method": {"known_error": "None applies, since it gives no value."}}, "run_times": {"this_property": ["The learned potential PET-OMat, first guess at the structure, which DFT may not use (35 atoms): 13 s on 4 vCPUs (AMD EPYC).", "The learned potential PET-OMat, screening and relaxations of candidate slabs, 7 runs: from 11 s (at most 128 atoms) to 11 min (at most 128 atoms, 7 faces) on 16 vCPUs, summing to 42 min.", "r²SCAN single point, 24 runs: from 16 s (70 atoms, 4 k-points, cell with vacuum) to 13 min (175 atoms, 25 k-points, cell with vacuum) on 16 vCPUs (AMD EPYC), summing to 81 min.", "r²SCAN single point, 5 runs (35 atoms): from 50 s (32 k-points) to 79 s (48 k-points) on 4 vCPUs (AMD EPYC), summing to 5.3 min.", "r²SCAN single point, 2 runs (210 atoms, 25 k-points, cell with vacuum): 9.8 to 10 min each on 32 vCPUs (AMD EPYC).", "r²SCAN relaxation in a fixed cell, 7 runs (cell with vacuum): from 57 s (70 atoms, 10 k-points, 8 steps) to 15 min (175 atoms, 20 k-points, 11 steps) on 16 vCPUs (AMD EPYC), summing to 32 min.", "r²SCAN single point with band energies, 2 runs (cell with vacuum): 2.7 min (105 atoms, 12 k-points, bands at 21 k-points) and 5.0 min (175 atoms, 6 k-points, bands at 15 k-points) on 16 vCPUs (AMD EPYC).", "r²SCAN single point with band energies (35 atoms, 24 k-points, bands at 1 k-point): 30 s on 4 vCPUs (AMD EPYC).", "HSE06 single point with band energies (35 atoms, 24 k-points, bands at 4 k-points): 96 s on 16 vCPUs (AMD EPYC).", "HSE06 single point, 3 runs (cell with vacuum): from 2.0 min (70 atoms, 4 k-points) to 12 min (105 atoms, 6 k-points) on 16 vCPUs (AMD EPYC), summing to 20 min.", "Together these used 60 vCPU-hours.", "These runs were for 10 cuts of its faces together."]}}